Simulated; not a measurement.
{"formula": "C10H11CoNO8", "space_group": "P2_1", "property": "relaxed structure and formation energy", "method": {"name": "r²SCAN+rVV10", "program": "dft", "known_error": "On molecular and organic crystals with hydrogen in our tests, none with a Hubbard U, it put 14 formation energies 0.1 eV per atom below their measured enthalpies, and made volumes 5% too small, on average. Its competing phases and elements may have used one too. Put on one zero, their energies agreed within 0.13 meV per atom in nine of ten, but about one magnetic run in fifty ended in another state."}, "notes": ["The hull is built from a list of measured and predicted phases of these elements, in the same method. Most of those were relaxed by a learned potential and then loosely by DFT, which in a few left the potential's cell as it was.", "In our tests the cohesive energies of 22 transition metals missed by 0.4 eV per atom on average, and a compound carries its elements' errors in proportion.", "The formation energy leaves out zero-point energy, which matters with so much hydrogen, and in our tests those of compounds rich in N–H bonds lay 0.06 to 0.19 eV per atom below their measured enthalpies.", "An organic compound can lie far above the hull and still keep, since its bonds change only over high barriers.", "The groups are judged by their atoms' distances, and leave out bonds to metals.", "A label such as H1 counts that element's sites, in the structure's order.", "The formation energy is relative to N₂ molecules, H₂ molecules, ferromagnetic fcc Co (lower in r²SCAN+rVV10 than its usual form), graphite and O₂ molecules.", "Our list of phases has no other structure of this formula, so none was compared.", "Without a U, the gap in r²SCAN+rVV10 of a compound with moments on an open d shell can be several times too narrow.", "r²SCAN+rVV10 can choose the wrong magnetic order, or give one to a crystal that really has none."], "caution": "Some of these results are doubtful; see the notes after them.", "values": {"formation_energy_eV_per_atom": -0.64, "energy_above_hull_meV_per_atom": 137, "cohesive_energy_eV_per_atom": 5.01, "band_gap_eV": 1.62, "gap_is_direct": true, "least_direct_gap_eV": 1.62, "density_g_per_cm3": 2.06, "volume_Å3_per_atom": 8.64, "magnetic_order": "antiferromagnetic", "kind_of_order_is_decided_in_this_method": false, "net_moment_μB_per_formula_unit": 0.0, "covalent_groups_of_non_metals_per_formula_unit": {"C10H7NO6": 1, "H2O": 2}, "dimensions_of_bonding": 2, "is_polar": true, "nearest_neighbours_Å": {"H–O": 0.97, "N–H": 1.02, "H–C": 1.08, "C–O": 1.24, "C–C": 1.39, "Co–O": 1.99}, "neighbours": {"N": "1 H at 1.02 Å, 2 C at 1.42 and 1.47 Å (C–N–C 116°) and 1 Co at 2.19 Å", "H1": "1 N at 1.02 Å, facing 1 O at 2.10 Å (N–H···O 151°)", "H2, H3, H7, H9 and H10": "1 C at 1.08 to 1.09 Å", "H4, H5 and H8": "1 O at 0.97 to 0.98 Å, facing 1 O at 1.78 to 1.90 Å (O–H···O 146 to 174°)", "H6 and H11": "1 O at 0.98 to 1.03 Å, facing 1 O at 1.52 to 1.74 Å (O–H···O 175 to 179°)", "Co": "5 O at 1.99 to 2.19 Å and 1 N at 2.19 Å [CoO₅N octahedron, angles 79 to 103°]", "C1, C2 and C10": "2 O at 1.24 to 1.31 Å (122 to 124° apart) and 1 C at 1.48 to 1.52 Å", "C3, C8 and C9": "1 H at 1.08 to 1.09 Å and 2 C at 1.39 to 1.40 Å (C–C–C 120°)", "C4": "2 H at 1.09 Å (107° apart), 1 N at 1.47 Å and 1 C at 1.52 Å (N–C–C 112°)", "C5 and C7": "3 C at 1.39 to 1.49 Å", "C6": "2 C at 1.39 and 1.40 Å and 1 N at 1.42 Å", "O1": "1 H at 1.03 Å and 1 C at 1.31 Å", "O2 and O6": "1 C at 1.24 to 1.26 Å", "O3, O5 and O7": "1 C at 1.26 to 1.27 Å and 1 Co at 1.99 to 2.08 Å (C–O–Co 115 to 135°)", "O4 and O8": "2 H at 0.97 to 0.98 Å (105 to 106° apart) and 1 Co at 2.03 to 2.19 Å"}, "lowest_mixture_of_other_formulas": [{"formula": "NH4HCO3", "space_group": "Pccn", "share_of_atoms": 0.323, "formation_energy_eV_per_atom": -0.965, "structure_is_from": "the Materials Project"}, {"formula": "H2O", "space_group": "R-3", "share_of_atoms": 0.29, "formation_energy_eV_per_atom": -1.067, "structure_is_from": "the Materials Project"}, {"formula": "C", "share_of_atoms": 0.277}, {"formula": "CoCO3", "space_group": "R-3c", "share_of_atoms": 0.065, "formation_energy_eV_per_atom": -1.426, "structure_is_from": "the Materials Project"}, {"formula": "Co3O4", "space_group": "Fd-3m", "share_of_atoms": 0.045, "formation_energy_eV_per_atom": -1.409, "structure_is_from": "the Materials Project"}], "energy_above_that_mixture_meV_per_atom": 137}, "structure": {"cell": {"a": 4.899, "b": 10.071, "c": 10.886, "beta": 94.09}, "sites": [["N", "2a", 0.2029, -0.0002, 0.2796], ["H", "2a", 0.0038, -0.015, 0.2475], ["H", "2a", 0.0181, 0.0967, 0.0627], ["H", "2a", 0.0552, 0.9553, 0.4499], ["H", "2a", 0.0896, 0.2478, 0.6315], ["H", "2a", 0.0389, 0.6213, 0.3134], ["H", "2a", 0.1784, 0.3662, 0.3872], ["H", "2a", 0.2372, 0.1061, 0.4498], ["H", "2a", 0.3377, 0.0745, 0.805], ["H", "2a", 0.354, 0.6463, 0.6427], ["H", "2a", 0.389, 0.9069, 0.9541], ["H", "2a", 0.4799, 0.5608, 0.3049], ["Co", "2a", 0.3622, 0.8037, 0.2347], ["C", "2a", 0.1149, 0.8603, 0.738], ["C", "2a", 0.1668, 0.304, 0.9238], ["C", "2a", 0.2006, 0.1461, 0.1024], ["C", "2a", 0.2325, 0.0044, 0.4147], ["C", "2a", 0.3068, 0.2537, 0.041], ["C", "2a", 0.3213, 0.1061, 0.2165], ["C", "2a", 0.346, 0.7815, 0.794], ["C", "2a", 0.4486, 0.6727, 0.7324], ["C", "2a", 0.4671, 0.822, 0.9071], ["C", "2a", 0.5161, 0.4293, 0.5339], ["O", "2a", 0.0113, 0.3083, 0.3608], ["O", "2a", 0.0478, 0.9683, 0.7805], ["O", "2a", 0.0827, 0.7756, 0.0957], ["O", "2a", 0.0842, 0.7056, 0.3541], ["O", "2a", 0.3007, 0.3742, 0.852], ["O", "2a", 0.4262, 0.4521, 0.4249], ["O", "2a", 0.4103, 0.3461, 0.6029], ["O", "2a", 0.5069, 0.6149, 0.2318]], "relaxed_in": "r²SCAN+rVV10", "before_relaxation": {"source": "a measured one from the Crystallography Open Database", "space_group": "P2_1", "cell": {"a": 4.841, "b": 10.167, "c": 11.332, "beta": 95.16}, "sites": [["N", "2a", 0.2035, 0, 0.2735], ["H", "2a", 0.005, 0.0018, 0.248], ["H", "2a", 0.0512, 0.0989, 0.0666], ["H", "2a", 0.0876, 0.9664, 0.4373], ["H", "2a", 0.089, 0.2328, 0.619], ["H", "2a", 0.094, 0.6177, 0.361], ["H", "2a", 0.122, 0.3828, 0.402], ["H", "2a", 0.2542, 0.0978, 0.4286], ["H", "2a", 0.32, 0.0798, 0.791], ["H", "2a", 0.3655, 0.648, 0.6609], ["H", "2a", 0.3818, 0.8879, 0.9461], ["H", "2a", 0.43, 0.5608, 0.28], ["Co", "2a", 0.3586, 0.8035, 0.2322], ["C", "2a", 0.1035, 0.8586, 0.7369], ["C", "2a", 0.1747, 0.2964, 0.9257], ["C", "2a", 0.2048, 0.1438, 0.1014], ["C", "2a", 0.2451, 0.0064, 0.404], ["C", "2a", 0.3157, 0.2496, 0.0413], ["C", "2a", 0.3225, 0.1062, 0.2118], ["C", "2a", 0.3391, 0.7803, 0.795], ["C", "2a", 0.4465, 0.6736, 0.7348], ["C", "2a", 0.4559, 0.8178, 0.9066], ["C", "2a", 0.4905, 0.4365, 0.5477], ["O", "2a", 0.0039, 0.3134, 0.3642], ["O", "2a", 0.0205, 0.9586, 0.7825], ["O", "2a", 0.0764, 0.768, 0.0942], ["O", "2a", 0.0903, 0.7134, 0.3513], ["O", "2a", 0.3106, 0.3663, 0.8581], ["O", "2a", 0.3876, 0.4672, 0.4466], ["O", "2a", 0.3951, 0.3483, 0.612], ["O", "2a", 0.4883, 0.6109, 0.2118]]}}, "measured": ["Measured at 150 K: a = 4.841 Å, b = 10.167 Å, c = 11.332 Å and β = 95.16° (Rixson et al., CrystEngComm, 2022; COD 7244147). The relaxed volume is 3.6% smaller. In the measured cell, the relaxed fractional coordinates put the farthest atom 0.58 Å from its measured place."], "notes_on_the_results": {"notes": ["DFT reaches this structure both by itself and after a learned potential has taken the relaxation's first steps. No distortion of lower symmetry was looked for, except any that an order of spins or orbitals brings, so the crystal may be unstable against one.", "The strongest bonds, judged by their lengths, form layers, and the shortest contact between those is H–O at 1.52 Å. Between atoms other than H it is O–O at 2.55 Å.", "The magnetic order is undecided, since the lowest states are too close to rank with confidence.", "The band gap is direct, at the zone-boundary point k = (0.5, 0, 0). The conduction bands are as low at the zone-boundary point k = (0.5, 0.5, 0), to within 0.01 eV. Here k is in the reciprocal axes of the conventional cell."]}, "run_times": {"relaxation_and_ground_state": ["The learned potential PET-OMat, first guess at the structure, which DFT may not use (62 atoms): 20 s on 4 vCPUs (Intel Xeon).", "r²SCAN+rVV10 single point, 15 runs: from 10 s (62 atoms, 12 k-points, light settings) to 46 s (62 atoms, 20 k-points, spin-polarised) on 16 vCPUs (AMD EPYC), summing to 6.0 min.", "r²SCAN+rVV10 relaxation, 4 runs (62 atoms, spin-polarised): from 72 s (12 k-points, 10 steps) to 2.1 min (72 k-points, 2 steps) on 16 vCPUs (AMD EPYC), summing to 6.2 min.", "r²SCAN+rVV10 single point with band energies, 2 runs (62 atoms, 72 k-points, spin-polarised): 1.9 min (bands at 29 k-points) and 3.1 min (bands at 104 k-points) on 16 vCPUs (AMD EPYC).", "Together these used 4.6 vCPU-hours."]}}